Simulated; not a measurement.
{"formula": "Li2Pt3B", "space_group": "P4_332", "property": "sound speeds, the Debye temperature, and rough estimates of the thermal conductivity", "method": {"name": "Christoffel's equation for sound, starting from the crystal as relaxed in BLYP", "program": "dft", "in_general": "The elastic constants, from strained cells in the ground state's own method, give the speeds and the Debye temperature. Cahill's model gives the conductivity of a glass, and Slack's formula a rough one for the crystal, with no scattering calculated and the anharmonicity guessed from Poisson's ratio. In our test on 51 measured crystals, with r²SCAN's elastic constants, Slack's was typically off by a factor of 2.6, either way. The ground state's own program gives the stresses. Our own scripts fit the elastic constants to them, and apply the published formulas."}, "values": {"longitudinal_sound_speed_of_a_polycrystal_in_km/s": null, "shear_sound_speed_of_a_polycrystal_in_km/s": null, "Debye_mean_of_the_sound_speeds_in_km/s": null, "highest_sound_speed_in_any_direction_in_km/s": null, "lowest_sound_speed_in_any_direction_in_km/s": null, "acoustic_impedance_of_a_polycrystal_in_MRayl": null, "Debye_temperature_from_the_elastic_constants_in_K": null, "least_lattice_thermal_conductivity_at_300_K_by_Cahill's_model_in_W/(m_K)": null, "lattice_thermal_conductivity_at_300_K_by_Slack's_formula_in_W/(m_K)": null}, "structure": {"cell": {"a": 6.942}, "sites": [["Li", "8c", 0.4478, 0.4478, 0.4478], ["Pt", "12d", 0.125, 0.6876, 0.5624], ["B", "4a", 0.125, 0.125, 0.125]], "relaxed_in": "BLYP", "starting_structure": "a measured one from the Crystallography Open Database"}, "notes_on_the_results": {"notes": ["Sound, from the elastic constants by the DFT code's BLYP: not settled. Two cells with opposite strains lie on average 2.85 meV per atom lower than they would if their stress were linear in the strain, so the stresses give no reliable elastic constants. That happens where a strain of that size tips the atoms towards another arrangement."]}, "run_times": {"this_calculation": ["BLYP relaxation in a fixed cell for the elastic constants, 3 runs (24 atoms, 10×10×10 k-mesh): from 31 s (2 steps) to 39 min (15 steps) on 16 vCPUs, summing to 51 min.", "BLYP single point for the elastic constants (24 atoms, 10×10×10 k-mesh): 11 s on 16 vCPUs (AMD EPYC).", "Together these used 14 vCPU-hours."]}}